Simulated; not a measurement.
{"film": "amorphous InGaZnO₄ of low density (5.53 g/cm³)", "defect": "one H in an oxygen vacancy", "method": "Plane-wave PAW DFT in VASP 6.6.1, with the potentials In_d, Ga_d_GW, Zn, O and H, at 450 eV, in a periodic amorphous cell of about 72 metal atoms, made self-consistent at the one k-point (¼, ¼, ¼). Each run begins with a rough one in PBEsol, which in a charged cell gives a BRMIX warning, as it starts from neutral atoms. Every run is a single point at a structure that r²SCAN relaxed in our DFT code, in a cell that a learned potential had quenched. A defect's structure is a minimum from a search about one site. It needn't be the lowest there, nor its charge the stable one. The cell has one defect for about 100 O, and a uniform background cancels any charge. Its O are matched to the perfect film's by the least movement, which also names any vacant site, and a distance from the defect is from the nearest of that site and its H. r²SCAN and LAK are meta-GGAs, and HSE06 is a screened hybrid. A quadrupole coupling, as NMR sees it, is C_Q = eQV_zz/h, where V_zz is the largest principal value in size of the electric field gradient at the nucleus, with the atoms at rest and no spin. η is that tensor's asymmetry, from 0 to 1, and near 1 the sign of C_Q means little. Q is 2.85783 for ²H, −25.58 for ¹⁷O, 772 for ¹¹⁵In, 107 for ⁷¹Ga and 122 for ⁶⁷Zn, in mb (Pyykkö, Mol. Phys. 116, 1328, 2018), the last good to 8%. The cores are frozen, so their polarisation is left out. The atoms described are any H, any hydroxyl's O, the nearest metal to any H on metal and, where electrons are trapped, the nearby metal or pair of metals whose spheres gain most s electrons in r²SCAN. Beside an H, those must also match the metals that hold the electrons in our DFT code. If that leaves no O or no metal, the most changed one is added, which is that within 4 Å whose 1s level the defect moves most, up or down. In, Ga and Zn count as bonded to O within 2.65, 2.35 and 2.5 Å, and to H within 2.45, 2.2 and 2.25, and H to O within 1.3.", "film's_making": "The film is modelled by 8 cubic, periodic and stoichiometric cells of 168 atoms, with no surface and no hydrogen of their own. A learned potential cooled each from a melt, at 10 K/ps from 1,900 to 700 K, in a swollen box that it then released, which left it less dense, with wider voids. r²SCAN relaxed the cells to zero pressure, though a cube keeps a shear stress of about 1 GPa, and aged them: it put a vacancy (neutral, and +2) or a proton at each O, or a hydride beside each metal atom, relaxed, undid that and relaxed again, and kept any form that was over 0.04 eV lower with no O–O or metal–metal bond. A wider search can still find lower ones. A sputtered or ALD film isn't made so, and its structure may differ.", "known_errors": "Against PySCF's r²SCAN with all electrons in 11 small molecules, the gradients at In, Ga and Zn were on average 10 to 12% too small with the usual potentials, and 2 to 4% with semicore ones, which free the next s and p shells. With either they were about 4% too small at O, and 3% too large at H. In four cells of amorphous InGaZnO₄, semicore potentials raised In's by 10%, Ga's by 9% and Zn's by 4%. No value here is corrected for that. In five defects' cells with the usual potentials, a cutoff of 600 eV or four k-points moved an element's in r²SCAN by under 1% on average. No larger cell was tried, and no second code has repeated a film.", "lab_check": "Against seven measured couplings of Zn, Ga and O in crystalline oxides and hydroxides, r²SCAN's median miss was 20%, which misses our bar of 15%, LAK's 20% and HSE06's 18%. r²SCAN's were 20 to 26% too small at three Ga, 43% at the one Zn, and up to 17% too large at three O. With semicore potentials, which we tried afterwards, its median miss was 18%. We found none at In or H, or in a film.", "series": "Quadrupole couplings: single H atoms in oxygen vacancies in amorphous InGaZnO₄ of low density (5.53 g/cm³)", "cell": {"name": "cell 6, site 164", "atoms_with_no_defect": "In24 Ga24 Zn24 O96", "side_Å": 13.27, "film's_density_g/cm³": 5.53}, "charge": "−1", "hydrogen_is": "H on metal", "metals_about_the_vacant_site_in_the_perfect_film": "InGaZn2", "atoms_within_4_Å_of_the_defect_or_described_below,_by_their_numbers_in_this_cell,_xyz_in_Å": "the vacant site: -0.48 -0.12 0.37; H 167: 0.00 0.00 0.00; Ga 43: 1.24 -0.99 0.30; Zn 69: -0.58 0.92 -1.33; In 7: -1.69 1.25 1.53; O 166: -0.72 -2.58 0.31; Zn 53: -2.39 -1.83 1.08; O 87: 2.53 0.27 0.79; O 108: -2.03 1.87 -0.54; O 93: 1.35 -1.88 -1.35; O 129: 0.02 2.57 1.65; O 80: 0.75 1.95 -2.21; O 119: -1.35 -0.13 -2.77; O 143: -3.24 -1.19 -0.57; O 154: 1.79 -2.34 1.41; In 17: 2.00 2.19 1.43; Ga 32: -0.04 -3.13 -1.31; Ga 34: -2.55 -1.44 -2.24; O 113: -3.19 -1.07 2.74; O 100: 3.23 -0.06 -2.17; Ga 45: 2.19 1.17 -3.04", "about_this_form": ["In r²SCAN this form's highest filled level lies over the conduction edge or within 0.3 eV of it, so in a larger cell the band may take its electrons.", "Its H is bonded as at charge +1, and metals nearby trap the two further electrons. Except in Ga-rich films with no In, such forms nearly always lie over their site's form at +1 in HSE06, even with the Fermi level at the conduction edge."], "nuclei": [{"nucleus": "²H of atom 167", "is": "an H on metal", "neighbours_(and_how_many_O_each_metal_has)": "Ga at 1.62 Å (3 O), Zn at 1.72 Å (3 O); nearest O at 2.67 and 2.68 Å", "C_Q_MHz": {"r²SCAN": 0.085, "LAK": 0.087, "HSE06": 0.088}, "η": {"r²SCAN": 0.21, "LAK": 0.21, "HSE06": 0.2}}, {"nucleus": "¹⁷O of atom 113", "is": "the most changed O within 4 Å", "neighbours_(and_how_many_O_each_metal_has)": "Zn at 1.95 Å (5 O), Zn at 1.99 Å (4 O), Zn at 2.15 Å (4 O), In at 2.15 Å (6 O)", "from_the_defect_Å": 3.72, "in_the_perfect_film": "Zn at 2.02 Å (5 O), Zn at 2.06 Å (4 O), In at 2.17 Å (5 O), In at 2.22 Å (6 O)", "moved_from_there_Å": 0.98, "in_the_perfect_film_in_r²SCAN": {"C_Q_MHz": 1.47, "η": 0.18}, "C_Q_MHz": {"r²SCAN": 1.78, "LAK": 1.66, "HSE06": 1.9}, "η": {"r²SCAN": 0.82, "LAK": 0.8, "HSE06": 0.98}}, {"nucleus": "⁷¹Ga of atom 43", "is": "the nearest metal to an H on metal", "neighbours": "O at 1.83, 1.87 and 1.88 Å; H at 1.62 Å; nearest metal Ga at 2.97 Å", "from_the_defect_Å": 1.62, "in_the_perfect_film": "O at 1.83, 1.83, 1.85 and 1.90 Å; nearest metal Ga at 3.07 Å", "moved_from_there_Å": 0.17, "in_the_perfect_film_in_r²SCAN": {"C_Q_MHz": -17.5, "η": 0.98}, "C_Q_MHz": {"r²SCAN": 26.0, "LAK": 26.0, "HSE06": 26.9}, "η": {"r²SCAN": 0.67, "LAK": 0.68, "HSE06": 0.67}}, {"nucleus": "¹¹⁵In of atom 7", "is": "a metal with a share of the trapped electrons", "neighbours": "O at 2.16, 2.19 and 2.21 Å; nearest metal Zn at 2.99 Å", "from_the_defect_Å": 2.16, "in_the_perfect_film": "O at 2.08, 2.10, 2.15, 2.16 and 2.17 Å; nearest metal Zn at 2.96 Å", "moved_from_there_Å": 0.15, "s_electrons_gained_in_r²SCAN": 0.27, "in_the_perfect_film_in_r²SCAN": {"C_Q_MHz": 130, "η": 0.92}, "C_Q_MHz": {"r²SCAN": -162, "LAK": -174, "HSE06": -181}, "η": {"r²SCAN": 0.8, "LAK": 0.72, "HSE06": 0.72}}], "other_atoms_within_4_Å": {"columns": "the atom (and its neighbours), its distance from the defect in Å, C_Q in MHz in the perfect film in r²SCAN, the same here in r²SCAN, LAK and HSE06, and η here in r²SCAN", "rows": ["Zn 69 (3 O and 1 H, was 4 O) 1.72 12.8 17.4 17.1 17.3 0.90", "O 166 (InGaZn) 2.48 4.16 -3.96 -3.81 -4.00 0.83", "Zn 53 (4 O, was 5 O) 2.66 -17.7 -15.4 -15.8 -16.1 0.78", "O 87 (In2Ga) 2.67 4.20 4.37 4.07 4.57 0.51", "O 108 (InGaZn) 2.68 5.26 5.75 5.28 5.92 0.73", "O 93 (Ga3) 2.68 5.13 5.15 4.81 5.35 0.29", "O 129 (In2Zn) 3.02 4.54 4.41 3.99 4.73 0.63", "O 80 (GaZn2) 3.04 4.52 4.34 4.12 4.42 0.51", "O 119 (Ga2Zn) 3.09 4.66 5.06 4.70 5.26 0.62", "O 143 (InGaZn) 3.11 5.13 5.13 4.68 5.39 0.49", "O 154 (In2Ga) 3.27 5.01 4.68 4.24 4.97 0.34", "In 17 (4 O) 3.29 -188 -197 -192 -211 0.68", "Ga 32 (4 O) 3.40 7.5 11.6 11.6 12.1 0.61", "Ga 34 (4 O) 3.58 14.0 16.1 16.0 16.8 0.37", "O 100 (InGa2) 3.89 5.63 5.66 5.24 5.85 0.62", "Ga 45 (4 O) 3.92 11.2 10.9 10.9 11.3 0.67"]}, "run_times": ["r²SCAN ground state, with core levels and field gradients, in VASP, 2 runs (168 atoms): 804 to 847 s each on 16 vCPUs (AMD EPYC, Intel Xeon).", "LAK ground state, with core levels and field gradients, in VASP (168 atoms): 873 s on 16 vCPUs (AMD EPYC).", "HSE06 ground state, with core levels and field gradients, in VASP (168 atoms): 3,200 s on 16 vCPUs (Intel Xeon)."]}